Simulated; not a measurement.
{"formula": "ScZr3Al8", "space_group": "R3m", "property": "magnetic ground state among collinear orders", "method": {"name": "r²SCAN", "program": "dft", "known_error": "On metals with no moment on V to Ni or in an f shell in our tests, it told rightly whether a magnet has a net moment or is an antiferromagnet in 4 of 7, gave moments to 7 of 18 that have no magnetic order, and made weak magnets' moments several times too large. Its competing phases and elements may have used one too. Put on one zero, their energies agreed within 0.13 meV per atom in nine of ten, but about one magnetic run in fifty ended in another state."}, "notes": ["The moments are spins alone, and a site's is that within a sphere whose radius is about 0.4 of its atom's shortest bond.", "A label such as Zr1 counts that element's sites, in the structure's order.", "The polarisation is averaged over about 0.1 eV."], "caution": "Some of these results are doubtful; see the notes after them.", "values": {"magnetic_order": "ferromagnetic", "kind_of_order_is_decided_in_this_method": false, "net_moment_μB_per_formula_unit": 0.35, "magnetisation_T": 0.019, "site_moments_μB": {"Sc": 0.07, "Zr1": 0.06, "Zr2": 0.03, "Zr3": 0.12}, "spin_polarisation_at_fermi_level_percent": 23, "list_of_orders": [{"order": "parallel spins", "energy_meV_per_magnetic_atom": 0}, {"order": "no moments", "energy_meV_per_magnetic_atom": 0.4}]}, "structure": {"cell": {"a": 5.312, "c": 26.015}, "sites": [["Sc", "3a", 0, 0, 0], ["Zr", "3a", 0, 0, 0.1251], ["Zr", "3a", 0, 0, 0.4998], ["Zr", "3a", 0, 0, 0.6245], ["Al", "3a", 0, 0, 0.3123], ["Al", "3a", 0, 0, 0.8122], ["Al", "9b", 0.1666, 0.8334, 0.3959], ["Al", "9b", 0.167, 0.833, 0.8953]], "relaxed_in": "r²SCAN", "starting_structure": "a calculated one from the Alexandria database"}, "ground_state": {"method": "r²SCAN", "program": "dft", "energy_above_hull_meV_per_atom": 4}, "notes_on_the_results": {"notes": ["By their coarse meshes of k-points, the list's energies can be several meV off.", "The magnetic order is undecided, since the lowest states are too close to rank with confidence. One of them has no moments, and the values are for another. DFT often gives a metal weak moments that the real one lacks, so this one's may not be real.", "This is the lowest state found from seven collinear starts. The list's distances and energies, per magnetic atom, are from rougher runs with fewer k-points, on the structure relaxed from parallel spins. With the full k-points, and relaxed only where that promised a gain, the best other state lies 0.5 meV per magnetic atom higher. The atoms that count as magnetic here are all of the Sc and 2/3 of the Zr."]}}